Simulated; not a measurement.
{"formula": "Ba3MgTa2O9", "space_group": "P-3m1", "property": "an insulator's quasiparticle gap, as photoemission measures it", "method": {"name": "G₀W₀, starting from the crystal as relaxed in r²SCAN", "program": "dft", "settings": {"start": "HSE06"}, "as_run": ["G₀W₀ from HSE06, by the DFT code, on the structure that r²SCAN relaxed in the DFT code, with the screening's full dependence on frequency and without spin–orbit coupling or phonons."], "by_quantity": ["band gap, least direct gap: G₀W₀ from HSE06"], "in_general": "One step of many-body perturbation theory corrects a starting functional's band edges for screened exchange and correlation. Excitons, phonons and spin–orbit coupling, which usually lower absorption edges, are left out. Started from r²SCAN it averaged 0.1 eV above 24 simple solids' measured gaps, and started from HSE06 0.3, scattering by 0.2. From r²SCAN, shallow filled d levels left gaps too narrow, by 1.4 eV in CuCl and 0.5 in ZnO, probably partly because our basis is incomplete. The DFT code calculates the quasiparticle levels. Our own scripts extrapolate them in plane waves and k-points, interpolate the corrections onto the crystal's denser bands, and for heavy atoms may estimate spin–orbit coupling from its effect in r²SCAN."}, "notes": ["G₀W₀ from HSE06, by the DFT code, on the structure that r²SCAN relaxed in the DFT code, with the screening's full dependence on frequency and without spin–orbit coupling or phonons."], "structure": {"cell": {"a": 5.781, "c": 7.102}, "sites": [["Ba", "1a", 0, 0, 0], ["Ba", "2d", "1/3", "2/3", 0.3363], ["Mg", "1b", 0, 0, 0.5], ["Ta", "2d", "1/3", "2/3", 0.823], ["O", "3e", 0.5, 0, 0], ["O", "6i", 0.1719, 0.8281, 0.6752]], "relaxed_in": "r²SCAN", "starting_structure": "a measured one from the Crystallography Open Database"}, "values": {"band_gap_by_G₀W₀_from_HSE06_in_eV": 5.77, "least_direct_gap_by_G₀W₀_from_HSE06_in_eV": 6.01, "excess_of_the_least_direct_gap_over_the_band_gap_by_G₀W₀_from_HSE06_in_eV": 0.24}, "notes_on_the_results": {"notes": ["Band gap by G₀W₀: 5.77 eV, indirect, from A to Γ. The least direct gap is 6.01 eV, at Γ.", "In HSE06, G₀W₀'s two edge states lie 4.88 eV apart. With bare exact exchange in place of HSE06's exchange and correlation they would lie 13.7 eV apart, so screening takes back 7.9 eV. The quasiparticles' weights Z are 0.79 at the top and 0.84 at the bottom.", "Convergence: 36 k-points, with the screening and the empty bands cut off at 100 eV, give an unconverged 5.41 eV. Extrapolating the mesh, from 18 and 36 points, changes that by −0.01 eV. Extrapolating the basis, by runs with harder PAW files and cutoffs of up to 260 eV on a coarser mesh, from r²SCAN, and by a remainder that is fitted to higher cutoffs in small cells, changes it by +0.36 eV. The numerical error is about ±0.08 eV, mostly from the basis.", "Spin–orbit coupling narrows r²SCAN's gap by 0.08 eV."], "on_the_method": {"caveats": ["The numerical error is about ±0.08 eV, mostly from the basis."], "uncertainty_of_the_calculation": {"band gap": "0.08 eV"}}}, "run_times": {"this_calculation": ["G₀W₀@HSE06 quasiparticle energies with their ground state (15 atoms, 18 k-points, 527 bands, 100 eV screening cutoff): 24 min on 4 vCPUs (AMD EPYC).", "G₀W₀@HSE06 quasiparticle energies with their ground state (15 atoms, 36 k-points, 527 bands, 100 eV screening cutoff): 3.2 min on 16 vCPUs (AMD EPYC).", "G₀W₀@r²SCAN quasiparticle energies with their ground state, 3 runs (15 atoms, 2×2×2 k-mesh): from 56 s (527 bands, 100 eV screening cutoff) to 9.3 min (1,063 bands, 165 eV screening cutoff) on 4 vCPUs (AMD EPYC), summing to 12 min.", "G₀W₀@r²SCAN quasiparticle energies with their ground state (15 atoms, 2×2×2 k-mesh, 2,031 bands, 260 eV screening cutoff): 19 min on 16 vCPUs (Intel Xeon).", "r²SCAN single point with band energies (15 atoms, 4×4×4 k-mesh, bands at 7 k-points): 5 s on 4 vCPUs (AMD EPYC).", "r²SCAN+SOC single point with band energies (15 atoms, 4×4×4 k-mesh, with a search for the band edges over many further k-points): 2.5 min on 16 vCPUs (Intel Xeon).", "Together these used 8.9 vCPU-hours."]}}